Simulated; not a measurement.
{"formula": "CePt4In", "space_group": "F-43m", "property": "surface energy and work function", "of": {"face": "(1 1 1)", "terminations": ["half a plane of Ce, with 3 Pt at 1.65 Å beneath it as cut", "half a plane of Ce, with Pt at 0.56 Å beneath it as cut"]}, "method": {"name": "r²SCAN on a slab", "program": "dft", "known_error": "In our r²SCAN tests, work functions were 0.2 eV too low on average and up to 0.7 (37 faces of 16 crystals), and five elements' mean surface energies within 21% of measurement; compounds' are untested."}, "notes": ["The slab has no spin, so any moment that Ce would take up at the face is left out.", "The surface stress is rough: in our test on one face of a metal, it went from 0.8 to 1.9 N/m with the mesh and the thickness.", "The cut leaves half of one plane on each side, and a face that ends in a whole plane can have very different values.", "The cut breaks 23.9 Ce–Pt (3.16 Å), 11.9 Pt–In (3.16 Å), 11.9 Pt–Pt (2.71 Å) and 8.0 Ce–In (3.30 Å) bonds per nm², for the two new faces together.", "The slab's two sides differ, so its energy and stress are their means, and any pair of numbers is in the order of the terminations.", "The slab is bare and stoichiometric. A learned potential (PET-OMat) chose its cut and starting positions, from which r²SCAN relaxed it, with its middle held. A reconstruction may have been missed, and no other thickness was tried.", "The values leave out spin–orbit coupling.", "The remaining notes are on the crystal's structure and ground state.", "r²SCAN leaves the 4f electron of trivalent Ce at the Fermi level, which can make an insulator a metal. A partly filled 4f shell has several states in r²SCAN, and a calculation can end in one that is up to 0.1 eV per atom above the lowest."], "caution": "Some of these results are doubtful; see the notes after them.", "structure": {"cell": {"a": 7.621}, "sites": [["Ce", "4a", 0, 0, 0], ["Pt", "16e", 0.6244, 0.6244, 0.6244], ["In", "4c", 0.25, 0.25, 0.25]], "relaxed_in": "r²SCAN", "starting_structure": "a calculated one from the Materials Project", "slab": {"atoms": 48, "thickness_A": 17.6, "surface_cell": {"a": 5.39, "b": 9.33, "gamma": 90.0}}}, "values": {"mean_surface_energy_J_per_m2": 1.43, "work_function_eV": [2.7, 3.96], "mean_tensile_surface_stress_averaged_over_directions_N_per_m": 0.8, "outer_atoms_move_out_from_slab_middle_A": [{"Ce": -0.4}, {"Ce": -0.26}]}, "ground_state": {"method": "r²SCAN", "program": "dft", "energy_above_hull_meV_per_atom": 7, "magnetic_order": "none", "kind_of_order_is_decided_in_this_method": false}, "notes_on_the_results": {"notes": ["Relaxing moves In atoms by up to 1.7 Å, so the values are of a face that has rearranged, and may no longer end as it was cut.", "Another cut of this face gives 1.47 J/m², as the mean of its two sides.", "Another cut of this face gives 1.44 J/m², as the mean of its two sides.", "The remaining notes are on the crystal's structure and ground state.", "A rougher run with a net moment of 1 μB held in the primitive cell lay 13.4 meV per atom lower, so a state with moments probably lies lower."]}, "run_times": {"this_property": ["The learned potential PET-OMat, first guess at the structure, which DFT may not use (6 atoms): 9 s on 4 vCPUs (AMD EPYC).", "The learned potential PET-OMat, screening and relaxations of candidate slabs, 3 runs (at most 112 atoms): from 88 s (1 face) to 4.5 min (7 faces) on 16 vCPUs (AMD EPYC), summing to 8.0 min.", "r²SCAN relaxation in a fixed cell, 6 runs (cell with vacuum): from 30 s (24 atoms, 49 k-points, 5 steps) to 4.2 min (48 atoms, 28 k-points, 7 steps) on 16 vCPUs (AMD EPYC), summing to 10 min.", "r²SCAN single point, 8 runs: from 30 s (24 atoms, 121 k-points, cell with vacuum) to 4.4 min (48 atoms, 66 k-points, cell with vacuum) on 16 vCPUs (AMD EPYC), summing to 16 min.", "r²SCAN single point, 2 runs (6 atoms): 90 s (1,815 k-points) and 3.0 min (2,200 k-points) on 4 vCPUs (AMD EPYC).", "Together these used 9.5 vCPU-hours.", "These runs were for 6 cuts of its faces together."]}}